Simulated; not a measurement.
{"formula": "PdTe", "space_group": "P6_3/mmc", "property": "optical response and colour of a metal", "method": {"name": "r²SCAN", "program": "dft", "known_error": "In our tests on 21 metals, its reflectance near 633 nm missed the measured one by 4 percentage points in the median, but by 19 to 28 in copper, TiN and AuAl₂, and in an earlier test by 38 in VN."}, "notes": ["The spectrum is that of independent particles, without local fields or spin–orbit coupling. The free electrons' damping isn't calculated, but taken as 0.1 eV. The transitions between bands are smeared by 0.1 eV, and their lifetimes, which would smooth peaks and dips, are left out.", "A reflectance is a flat surface's at normal incidence, and the colour is that of its mirror reflection in daylight. They and ε are means over polarisations. The film is free-standing and has that mean ε, and the sunlight is AM1.5G. The sphere is far smaller than the wavelength, and a value for a range is a mean over photon energy. The dip is the lowest clear local minimum from 390 to 750 nm, and its place is only rough.", "The lowest plasmon is taken as the first energy at which ε₁ rises through zero with an ε₂ under 2, or under 5 if that zero is sharp. The strongest peak of energy loss can lie far higher. Over 8 eV ε₁ often grazes zero, so the plasmon can be many eV wide, and another zero could have counted. Its energy hasn't been tested against measurement."], "caution": "The crystal's structure or ground state is in some doubt; see the notes after the results.", "structure": {"cell": {"a": 4.183, "c": 5.739}, "sites": [["Pd", "2a", 0, 0, 0], ["Te", "2c", "1/3", "2/3", 0.25]], "relaxed_in": "r²SCAN", "starting_structure": "a measured one from the Crystallography Open Database"}, "values": {"unscreened_plasma_energy_of_free_electrons_eV": 5.72, "least_unscreened_plasma_energy_over_polarisations_eV": 5.14, "polarisation_of_plasmon_and_onset": "along c", "lowest_plasmon_eV": 13.23, "interband_onset_eV": null, "reflectance_percent": {"450 nm": 61, "550 nm": 79, "633 nm": 76, "650 nm": 75}, "permittivity_at_633_nm": {"ε1": -16, "ε2": 14}, "dip_in_reflectance": {"wavelength_nm": 720, "reflectance_percent": 73}, "interband_ε2": {"0.5 eV": 124, "0.75 eV": 55, "1 eV": 34, "1.25 eV": 20, "1.5 eV": 16, "2 eV": 13, "3 eV": 3.7, "5 eV": 7.8}, "plasmonic_quality_−ε1/ε2_at_633_nm": 1.2, "colour_CIELAB": {"L*": 90, "a*": -6, "b*": 13, "C*": 14}, "sunlight_absorbed_by_an_opaque_piece_percent": 25, "daylight_through_a_10_nm_film_percent": 37, "width_of_hyperbolic_range_eV": 0.0, "absorption_of_a_small_sphere_in_water_um2_per_um3": {"400 to 700 nm": 35, "700 to 1350 nm": 3.4}, "mean_interband_ε2_from_800_to_2500_nm": 42}, "ground_state": {"method": "r²SCAN", "program": "dft", "energy_above_hull_meV_per_atom": 23, "magnetic_order": "none"}, "notes_on_the_results": {"notes": ["The DFT code found the electrons' ground state again for the spectrum, with its own PAW datasets, at the structure that an earlier build had relaxed. The spectrum's ε₁ includes, at each photon energy, the part from the empty bands above those that are summed, and from the atoms' cores where their datasets allow that.", "The free electrons' plasma energy is 5.72 eV (5.1 across c and 6.7 along c). The plasmon is given for light polarised along c, where the crystal conducts best. That polarisation's ε₁ first rises through zero at 3.16 eV, but with an ε₂ of 3.4 that is too damped to count as a plasmon. With such a loss a zero counts only if its width is under a fifth of its energy, and this one's is 1.05 eV. The lowest zero that is sharp, or has little loss, is the plasmon at 13.23 eV.", "Up to 8 eV, the mean ε₂ of the transitions between bands has local peaks of 8.1 at 3.9 eV and 8.1 at 5.1 eV. For light polarised along c, the ε₂ of the transitions between bands is already over 1 at 0.3 eV, the lowest energy that is looked at, so no onset is given. A clear window, in which it stays under 1 just above the plasmon, is looked for only where the plasmon lies under 5 eV.", "At 633 nm, by axis, ε is −15 + 17i across c and −18 + 8.2i along c. Depending on the polarisation, it reflects 72% across c and 83% along c, a contrast of 11 points.", "Between 0.5 and 5 eV, a small sphere of it in water absorbs with its most prominent peak at 2.81 eV, where its cross-section for each volume is 81 μm² per μm³ and ε is −3.4 + 2.1i for the polarisation that absorbs most. The sphere's plasmon needs ε₁ near −3.5 and a small ε₂.", "From 5.95 eV to 6.94 eV, ε₁ is negative for one polarisation and positive for another, and that is the widest of several such stretches. But to count as hyperbolic it has to be larger in size than ε₂ in both, and no such range is 0.05 eV wide. Within that stretch it comes nearest at 6.49 eV, where ε is −0.93 + 4.6i across c and 0.67 + 3.2i along c.", "The remaining notes are on the crystal's structure and ground state.", "Learned potentials relaxed some other structures of this formula and put them higher, and DFT didn't calculate them, so one may still be lower."]}, "run_times": {"this_property": ["r²SCAN single point with independent-particle optics (4 atoms, 968 k-points, 38 empty bands, k·p interpolation between the k-points): 20 s on 16 vCPUs (Intel Xeon)."]}}